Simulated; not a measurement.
{"formula": "HfSe3", "space_group": "P2_1/m", "property": "band gap under pressure", "method": {"name": "r²SCAN+rVV10, from cells of slightly less and more volume with the shape and atoms relaxed, at 0 K", "program": "dft", "known_error": "In our tests of r²SCAN on nine mostly stiff crystals without moments, the gap's dE/d ln V was on average 1.0 eV from the measured one and its dE/dP 7 meV per GPa, though a soft crystal's error per GPa can be many times that."}, "notes": ["Its molecules, chains or layers are only weakly bound to one another, so the modulus, and any slope per GPa, is rough.", "The slopes leave out spin–orbit coupling, which can change them.", "The remaining notes are on the crystal's structure and ground state.", "With spin–orbit coupling a gap in r²SCAN+rVV10 is usually too narrow, so it needn't be nearer the real one than the gap without."], "caution": "The crystal's structure or ground state is in some doubt; see the notes after the results.", "structure": {"cell": {"a": 5.404, "b": 3.726, "c": 9.463, "beta": 97.66}, "sites": [["Hf", "2e", 0.2139, 0.25, 0.3435], ["Se", "2e", 0.047, 0.25, 0.8259], ["Se", "2e", 0.6118, 0.25, 0.8307], ["Se", "2e", 0.7372, 0.25, 0.4469]], "relaxed_in": "r²SCAN+rVV10", "starting_structure": "a calculated one from the Materials Project"}, "values": {"gap_slope_with_pressure_meV_per_GPa": -138, "gap_slope_with_log_volume_eV": 4.85, "least_direct_gap_slope_with_log_volume_eV": 4.45, "hydrostatic_bulk_modulus_GPa": 35.3}, "ground_state": {"method": "r²SCAN+rVV10", "program": "dft", "energy_above_hull_meV_per_atom": 0, "band_gap_eV": 0.52, "band_gap_with_spin_orbit_eV": 0.41, "magnetic_order": "none"}, "notes_on_the_results": {"notes": ["With 2% less and more volume (steps of 0.02 in ln V), and the shape and atoms relaxed, the pressure changes by +0.79 and −0.63 GPa, which is a bulk modulus of 35.3 GPa. Each 1% of volume changes a by 0.26%, b by 0.14% and c by 0.60%, and the angles too.", "The r²SCAN+rVV10 gap changes by −97 meV when squeezed and by +97 meV when stretched, so dE/d ln V is 4.85 eV and dE/dP is −137.5 meV per GPa.", "The least direct gap changes by −90 meV when squeezed and by +88 meV when stretched, so its dE/d ln V is 4.45 eV and its dE/dP is −126.1 meV per GPa.", "The remaining notes are on the crystal's structure and ground state.", "At its size, the gap in r²SCAN+rVV10 is typically 20 to 40% too narrow, by our tests, and can be under half the real one."]}, "run_times": {"this_property": ["r²SCAN+rVV10 relaxation in a fixed cell, 7 runs (8 atoms, 210 k-points): from 21 s (1 step) to 1.9 min (5 steps) on 16 vCPUs, summing to 6.6 min.", "r²SCAN+rVV10 single point with band energies, 3 runs (8 atoms, 126 k-points, bands at 74 k-points): 5 to 10 s each on 16 vCPUs, summing to 24 s.", "Together these used 1.9 vCPU-hours."]}}